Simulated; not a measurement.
{"formula": "KCr3(SO4)2(OH)6", "space_group": "R-3m", "property": "magnetic ground state among collinear orders", "method": {"name": "r²SCAN+U (U = 1 eV on Cr)", "program": "dft", "known_error": "On oxides and halides with a U in our tests, it told rightly whether a magnet has a net moment or is an antiferromagnet in 158 of 184, missed measured ordered moments by 0.3 μB on average, and gave an order to 10 of 11 that really have none. Its competing phases and elements may have used one too. Put on one zero, their energies agreed within 0.13 meV per atom in nine of ten, but about one magnetic run in fifty ended in another state."}, "notes": ["The moments are spins alone, and a site's is that within a sphere whose radius is about 0.4 of its atom's shortest bond.", "In our tests on oxides, the gap in r²SCAN with a U missed measured ones by 0.5 eV on average, and was about as often too wide as too narrow."], "caution": "Some of these results are doubtful; see the notes after them.", "structure": {"cell": {"a": 7.244, "c": 17.184}, "sites": [["K", "3a", 0, 0, 0], ["Cr", "9d", 0.5, 0, 0.5], ["H", "18h", 0.1358, 0.8642, 0.5557], ["S", "6c", 0, 0, 0.3055], ["O", "6c", 0, 0, 0.3904], ["O", "18h", 0.1119, 0.8881, 0.7232], ["O", "18h", 0.1277, 0.8723, 0.1354]], "relaxed_in": "r²SCAN+U (U = 1 eV on Cr)", "starting_structure": "a calculated one from the Materials Project"}, "values": {"magnetic_order": "ferrimagnetic", "kind_of_order_is_decided_in_this_method": false, "net_moment_μB_per_formula_unit": 3.0, "magnetisation_T": 0.13, "site_moments_μB": {"Cr": [2.44, -2.43]}, "list_of_orders": [{"order": "the ground state's order (spins opposed in 2/3 of the Cr–Cr pairs at 3.62 Å, 2/3 at 6.10 Å and 2/3 at 6.27 Å)", "energy_meV_per_magnetic_atom": -3.6}, {"order": "spins opposed in 2/3 of the Cr–Cr pairs at 3.62 Å, 1/3 at 6.10 Å and 2/3 at 6.27 Å", "energy_meV_per_magnetic_atom": -3.5}, {"order": "spins opposed in 2/3 of the Cr–Cr pairs at 3.62 Å, 2/3 at 6.10 Å and 1/3 at 6.27 Å", "energy_meV_per_magnetic_atom": -3.3}, {"order": "spins opposed in 2/3 of the Cr–Cr pairs at 3.62 Å, 1/3 at 6.10 Å and 1/3 at 6.27 Å", "energy_meV_per_magnetic_atom": -3.3}, {"order": "parallel spins", "energy_meV_per_magnetic_atom": 0}]}, "measured": ["The measured magnetic order is antiferromagnetic, in a 120° pattern with k = 0, slightly canted, at 1.8 K, by neutron diffraction, on a deuterated powder (Holm-Janas et al., arXiv:2206.07330, 2022).", "A real order can be non-collinear, or repeat over a longer distance than any of the few arrangements that are calculated."], "ground_state": {"method": "r²SCAN+U", "program": "dft", "energy_above_hull_meV_per_atom": 0}, "notes_on_the_results": {"notes": ["By their coarse meshes of k-points, the list's energies can be several meV off.", "The magnetic order is undecided, since the lowest states are too close to rank with confidence. One of them has opposed spins and no net moment, and the values are for another. Spins are opposed in 2/3 of the Cr–Cr pairs at 3.62 Å.", "This is the lowest state found from eight collinear starts. The list's distances and energies, per Cr, are from rougher runs with fewer k-points, on the structure relaxed from parallel spins. With the full k-points, and relaxed only where that promised a gain, this state lies 3.5 meV per Cr below parallel spins. Relaxing this order promised next to no gain, so its structure is the one to which the parallel start relaxed. The gap depends on the order: in r²SCAN+U and on the same k-points, another state, with opposed spins and no net moment, has a gap that is 0.29 eV wider. The list leaves out further states, from −1.4 up."]}}